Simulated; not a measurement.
{"formula": "Mg6Ni2Sn", "space_group": "Immm", "property": "plasma frequency and Fermi velocity", "method": {"name": "r²SCAN", "program": "The DFT code and BoltzTraP2 26.3.1", "known_error": "In our tests on 28 metals, its plasma frequencies missed the measured ones by 13% in the median and were mostly too high, most of all in the magnets Fe and FeSn, at 1.7 and 2.6 times the measured."}, "notes": ["BoltzTraP2 interpolated the bands from 1879 irreducible k-points. The sums over the Fermi surface are at 300 K, without spin–orbit coupling. The plasma frequency is Drude's, unscreened. All electrons are taken to have one mean free path λ, which isn't calculated. Correlations that make electrons heavier are left out."], "values": {"plasma_frequency_eV": 3.74, "rms_fermi_velocity_1e5_m_per_s": 4.84, "resistivity_times_mean_free_path_1e-16_ohm_m2": 18.6, "lowest_plasma_frequency_eV": 3.51, "highest_plasma_frequency_eV": 3.97, "resistivity_times_mean_free_path_along_best_axis_1e-16_ohm_m2": 17.3, "resistivity_times_mean_free_path_along_worst_axis_1e-16_ohm_m2": 20.6}, "structure": {"cell": {"a": 8.239, "b": 8.912, "c": 9.363}, "sites": [["Mg", "8l", 0, 0.187, 0.167], ["Mg", "8m", 0.2869, 0, 0.2508], ["Mg", "8n", 0.3164, 0.2868, 0], ["Ni", "4e", 0.1674, 0, 0], ["Ni", "4i", 0, 0, 0.3775], ["Sn", "2b", 0, 0.5, 0.5], ["Sn", "2d", 0.5, 0, 0.5]], "relaxed_in": "r²SCAN", "starting_structure": "a calculated one from the Alexandria database"}, "ground_state": {"method": "r²SCAN", "program": "dft", "energy_above_hull_meV_per_atom": 58, "magnetic_order": "none"}, "notes_on_the_results": {"notes": ["The plasma frequency is 3.97 eV along c, 3.71 along b and 3.51 along a, with a root mean square of 3.74. On their own k-mesh, these sums have 0.44 states per eV and atom at the Fermi level.", "The resistivity times λ is 17.3 × 10⁻¹⁶ Ω m² along c, 18.4 along b and 20.6 along a, with a harmonic mean of 18.6."]}, "run_times": {"this_property": ["r²SCAN single point with band energies, 10 runs (18 atoms, 5×5×5 k-mesh): from 12 s (bands at 46 k-points) to 79 s (bands at 940 k-points) on 16 vCPUs (Intel Xeon), summing to 8.0 min.", "BoltzTraP2, band interpolation and Boltzmann transport, 5 runs (18 atoms, 7 bands): from 3 s (46 irreducible k-points) to 21 s (1,879 irreducible k-points) on 4 vCPUs (AMD EPYC), summing to 40 s.", "Together these used 2.2 vCPU-hours."]}}